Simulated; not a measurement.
{"formula": "LaRuCuGa2", "space_group": "P4/nmm", "property": "Mössbauer parameters", "of": {"nucleus": "99Ru"}, "method": {"name": "r²SCAN", "program": "dft", "known_error": "In our tests its isomer shifts missed 11 measured ones by 0.06 mm/s on average, of a range of 1.9."}, "notes": ["The parameters are for atoms at rest. Velocities are for the γ ray of 89.4 keV. The coupling is eQVzz, for the excited level's tabulated quadrupole moment Q of +231 mb (Stone, IAEA, INDC(NDS)-0833, 2021).", "The isomer shift is against Ru metal, from the density at the nucleus by a straight line that is fitted to the measured shifts of 11 sites. Four of those are complex ions, which we calculated in salts of our own choice. We haven't compared this nucleus's calculated couplings with measured ones."], "structure": {"origin_choice": 2, "cell": {"a": 4.385, "c": 9.718}, "sites": [["La", "2c", 0.25, 0.25, 0.2286], ["Ru", "2a", 0.75, 0.25, 0], ["Cu", "2c", 0.25, 0.25, 0.6225], ["Ga", "2b", 0.75, 0.25, 0.5], ["Ga", "2c", 0.25, 0.25, 0.8786]], "relaxed_in": "r²SCAN", "starting_structure": "a calculated one from the Open Quantum Materials Database"}, "values": {"sites": {"Ru": {"isomer_shift_mm_per_s": -0.34, "quadrupole_coupling_mm_per_s": 0.94, "Vzz_1e21_V_per_m2": 12.1, "asymmetry": 0, "Vzz_axis": "along c"}}}, "ground_state": {"method": "r²SCAN", "program": "dft", "energy_above_hull_meV_per_atom": 33, "magnetic_order": "none"}, "notes_on_the_results": {"notes": ["By Löwdin's projections, Ru's d orbitals hold 7.51 electrons, and dxy + dx²−y² − (dxz + dyz)/2 − dz² is −0.21, with z along the axis of Vzz. These counts move charge from anions to cations, so they compare only between sites with like neighbours, and to about 0.03 electron. A positive imbalance makes Vzz more positive, but uneven p orbitals, which aren't counted, often outweigh it."]}, "run_times": {"this_property": ["r²SCAN single point with electric field gradients (10 atoms, 2,028 k-points): 22 s on 16 vCPUs (AMD EPYC).", "r²SCAN single point with electric field gradients (10 atoms, 1,000 k-points): 40 s on 4 vCPUs (AMD EPYC).", "r²SCAN single point (10 atoms, 486 k-points): 34 s on 4 vCPUs (AMD EPYC).", "Together these used 11 vCPU-minutes."]}}